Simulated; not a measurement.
{"formula": "Bi4B6O15", "space_group": "C2/c", "property": "relaxed structure and formation energy", "method": {"name": "r²SCAN", "program": "dft", "known_error": "On oxides and halides in our tests, it missed measured formation enthalpies by 0.07 eV per atom and volumes by 1% on average. Its competing phases and elements may have used any of our builds. Put on one zero, their energies agreed within 0.13 meV per atom in nine of ten, but about one magnetic run in fifty ended in another state."}, "notes": ["A learned potential took the relaxation's first steps, and DFT finished it. No distortion of lower symmetry was looked for, except any that an order of spins or orbitals brings, so the crystal may be unstable against one.", "The values with spin–orbit coupling rest on a further run, with no atom moved. All the others leave it out. In our tests on four compounds of Pb, formation energies lay 0.12 eV per atom below measured enthalpies on average without the coupling, and 0.03 below with it.", "The hull is built from a list of measured and predicted phases of these elements, in the same method. Most of those were relaxed by a learned potential and then loosely by DFT, which in a few left the potential's cell as it was.", "Without spin–orbit coupling, which lowers free atoms of Tl, Pb, Bi and Po, the cohesive energy is too high.", "A label such as Bi1 counts that element's sites, in the structure's order.", "The formation energy is relative to rhombohedral Bi, α-rhombohedral B and O₂ molecules.", "Our list of phases has no other structure of this formula, so none was compared.", "The relaxed crystal is itself among the listed phases, one from the Materials Project.", "With spin–orbit coupling a gap in r²SCAN is usually too narrow, so it needn't be nearer the real one than the gap without."], "caution": "Some of these results are doubtful; see the notes after them.", "values": {"formation_energy_eV_per_atom": -2.116, "energy_above_hull_meV_per_atom": 1, "cohesive_energy_eV_per_atom": 5.67, "band_gap_eV": 3.88, "gap_is_direct": false, "least_direct_gap_eV": 3.9, "density_g_per_cm3": 7.35, "volume_Å3_per_atom": 10.31, "magnetic_order": "none", "formation_energy_with_spin_orbit_eV_per_atom": -2.033, "band_gap_with_spin_orbit_eV": 3.28, "least_direct_gap_with_spin_orbit_eV": 3.3, "dimensions_of_bonding": 3, "is_polar": false, "nearest_neighbours_Å": {"B–O": 1.43, "Bi–O": 2.21}, "neighbours": {"Bi1 and Bi2": "8 O at 2.21 to 2.99 Å [more O from 3.08 Å]", "B1, B2 and B3": "4 O at 1.43 to 1.53 Å", "O1": "2 B at 1.50 Å (136° apart) and 2 Bi at 2.45 Å", "O2 and O5": "2 B at 1.45 to 1.50 Å (127 to 129° apart) and 1 Bi at 2.34 to 2.41 Å", "O3 and O6": "1 B at 1.43 to 1.48 Å and 3 Bi (2 at 2.21 to 2.45 and 1 at 2.64 to 2.80 Å)", "O4": "2 B at 1.43 and 1.47 Å (129° apart) and 2 Bi at 2.70 and 2.99 Å", "O7": "1 B at 1.46 Å and 3 Bi (1 at 2.27, 1 at 2.53 and 1 at 2.64 Å)", "O8": "2 B at 1.53 Å (87° apart) and 2 Bi at 2.52 and 2.80 Å"}, "shortest_distances_of_other_pairs_Å": {"Bi–B": 3.01, "Bi–Bi": 3.72}, "lowest_mixture_of_other_formulas": [{"formula": "Bi3B5O12", "space_group": "Pnma", "share_of_atoms": 0.914, "formation_energy_eV_per_atom": -2.15, "structure_is_from": "the Materials Project"}, {"formula": "Bi4O3(BO3)2", "space_group": "P2_1/c", "share_of_atoms": 0.086, "formation_energy_eV_per_atom": -1.764, "structure_is_from": "the Materials Project"}], "energy_above_that_mixture_meV_per_atom": 1}, "structure": {"cell": {"a": 11.828, "b": 4.531, "c": 19.432, "beta": 98.09}, "sites": [["Bi", "8f", 0.1293, 0.1889, 0.0934], ["Bi", "8f", 0.1461, 0.1996, 0.2999], ["B", "8f", 0.0665, 0.2771, 0.6965], ["B", "8f", 0.0989, 0.2943, 0.9117], ["B", "8f", 0.1694, 0.2065, 0.4723], ["O", "4e", 0, 0.847, 0.25], ["O", "8f", 0.0131, 0.1893, 0.6262], ["O", "8f", 0.0765, 0.4083, 0.1997], ["O", "8f", 0.0855, 0.4015, 0.4364], ["O", "8f", 0.1279, 0.0954, 0.9712], ["O", "8f", 0.1771, 0.1194, 0.7092], ["O", "8f", 0.1826, 0.2856, 0.8631], ["O", "8f", 0.2111, 0.274, 0.5485]], "relaxed_in": "r²SCAN", "before_relaxation": {"source": "a calculated one from the Materials Project", "space_group": "C2/c", "cell": {"a": 12.015, "b": 4.552, "c": 19.554, "beta": 97.73}, "sites": [["Bi", "8f", 0.1305, 0.1875, 0.0949], ["Bi", "8f", 0.1442, 0.2017, 0.3], ["B", "8f", 0.0644, 0.2734, 0.6952], ["B", "8f", 0.1002, 0.2933, 0.912], ["B", "8f", 0.1702, 0.2044, 0.4722], ["O", "4e", 0, 0.8547, 0.25], ["O", "8f", 0.0105, 0.1866, 0.6253], ["O", "8f", 0.0725, 0.4111, 0.1988], ["O", "8f", 0.088, 0.3979, 0.4346], ["O", "8f", 0.1293, 0.0983, 0.9718], ["O", "8f", 0.1744, 0.1168, 0.7061], ["O", "8f", 0.1824, 0.2778, 0.862], ["O", "8f", 0.21, 0.277, 0.5481]]}}, "notes_on_the_results": {"notes": ["Through its 8 O, Bi1 shares edges with 3 Bi and 2 B, and corners with 3 Bi and 9 B. Through its 8 O, Bi2 shares a face with 1 Bi, edges with 3 Bi and 2 B, and corners with 5 Bi and 6 B. Through its 4 O, B1 shares edges with 2 Bi, and corners with 5 Bi and 2 B (B–O–B 127 to 136°). Through its 4 O, B2 shares an edge with 1 Bi, and corners with 5 Bi and 3 B (B–O–B 127 to 129°). Through its 4 O, B3 shares edges with 1 Bi and 1 B, and corners with 5 Bi and 2 B (B–O–B 129°).", "No moments survive from a start with parallel spins.", "The band gap is indirect, from a point near k = (0, 0.44, 0) to the zone-boundary point k = (0.5, 0.5, −0.5). The least direct gap lies at the zone-boundary point k = (0.5, 0.5, −0.5). Here k is in the reciprocal axes of the conventional cell.", "Its band edges weren't searched for again with spin–orbit coupling, so its gap with that may be too wide.", "Without spin–orbit coupling, a wide gap in r²SCAN of an oxide of Bi is typically within about 10% of the measured edge of absorption."]}, "run_times": {"relaxation_and_ground_state": ["The learned potential PET-MAD, first guess at the structure, which DFT may not use (50 atoms): 21 s on 4 vCPUs (AMD EPYC).", "r²SCAN single point, 3 runs (50 atoms): from 12 s (15 k-points) to 63 s (80 k-points) on 4 vCPUs, summing to 1.8 min.", "r²SCAN relaxation (50 atoms, 25 k-points, 8 steps): 5 s on one H100 GPU.", "r²SCAN single point with band energies (50 atoms, 25 k-points, bands at 47 k-points): 3 s on one H100 GPU.", "r²SCAN single point with band energies (50 atoms, 25 k-points, bands at 31 k-points): 2.0 min on 4 vCPUs (Intel Xeon Platinum 8175M).", "r²SCAN+SOC single point with band energies (50 atoms, 15 k-points, bands at 13 k-points): 35 s on 16 vCPUs (AMD EPYC).", "Together these used 26 vCPU-minutes and 8 s of an H100."]}}